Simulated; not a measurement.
{"formula": "CsTl", "space_group": "Fddd", "property": "orbital make-up of the electronic states", "method": {"name": "r²SCAN, with Löwdin's projections of the states", "program": "our DFT code", "known_error": "In our tests on 61 crystals, our DFT code and VASP agreed within 0.05 eV on a centre and 1 point on a share nine times in ten, but another choice of orbitals often changes a share by 10 to 60% of itself, and typically moves a centre by 0.1 eV, or by 0.3 for an early metal's d and 0.7 for a metal's p."}, "notes": ["Our DFT code projects the states on free atoms' orbitals, made orthogonal by Löwdin's method, and our own script averages over energy, so counts and shares are approximate.", "A shell's centre is the mean energy of the middle 80% of its filled states, over all its element's atoms, and its marks are the means around their 10% and 90% points. Its count includes its share of the bonds, so a formally empty shell has one too.", "Energies are from the valence-band top, and states are counted down to −17 eV. A shell may have gaps between its marks, so its centre is a mean and needn't be a level. Weight in a distant band can pull a mark far out, and the centre too.", "The shares of the highest filled and the lowest empty state are means over any states that are degenerate with them. Those within 0.3 eV can differ, since a flatter band nearby can outweigh that state.", "The empty d shell of Cs isn't projected on, so the other atoms' shares take in part of that weight.", "These states are calculated without spin–orbit coupling, which would split Cs 5p and Tl 6p."], "caution": "Some of these results are doubtful; see the notes after them.", "values": {"filled_shells": {"Cs 5p": {"electrons_per_atom": 5.9, "centre_eV": -10.49, "lower_mark_eV": -10.8, "upper_mark_eV": -10.2}, "Tl 6s": {"electrons_per_atom": 1.6, "centre_eV": -5.59, "lower_mark_eV": -8.4, "upper_mark_eV": -3.5}, "Tl 6p": {"electrons_per_atom": 2.1, "centre_eV": -1.31, "lower_mark_eV": -7.4, "upper_mark_eV": -0.1}}, "shares_within_0.3_eV_of_the_valence_band_top_percent": {"Tl 6p": 86, "Tl 6s": 4, "the rest": 11}, "shares_within_0.3_eV_of_the_conduction_band_bottom_percent": {"Tl 6p": 47, "Tl 6s": 10, "the rest": 43}, "shares_of_the_highest_filled_state_percent": {"Tl 6p": 87, "Tl 6s": 6, "the rest": 7}, "shares_of_the_lowest_empty_state_percent": {"Tl 6p": 35, "Tl 6s": 14, "the rest": 51}}, "structure": {"origin_choice": 2, "cell": {"a": 9.43, "b": 15.169, "c": 32.697}, "sites": [["Cs", "16f", 0.125, 0.2538, 0.125], ["Cs", "16g", 0.125, 0.125, 0.2749], ["Cs", "16g", 0.125, 0.125, 0.466], ["Tl", "16f", 0.125, 0.5027, 0.125], ["Tl", "32h", 0.0596, 0.3719, 0.9283]], "relaxed_in": "r²SCAN", "starting_structure": "a calculated one from the Open Quantum Materials Database"}, "ground_state": {"method": "r²SCAN", "program": "our DFT code", "energy_above_hull_meV_per_atom": 0, "magnetic_order": "none"}, "notes_on_the_results": {"notes": ["The highest energy at which Cs 5p holds most of the states is −10.09 eV, and the next band begins 1.60 eV above that.", "The rest of the states lies in shells that aren't named, such as most elements' outer s, or in no orbital, as between the atoms. At the conduction-band bottom it is so large that the named shells are a poor description. Most metals' empty p shells aren't projected on, so their neighbours' counts and shares take in part of that weight.", "The remaining notes are on the crystal's structure and ground state.", "The ground state's band edges weren't searched for again with spin–orbit coupling, so its gap with that may be too wide.", "In r²SCAN, a gap as narrow as this crystal's is often half the real one, or less."]}, "run_times": {"this_property": ["Our DFT code, r²SCAN single point with density of states (24 atoms, 4×4×4 k-mesh, 7×7×7 k-mesh for the density of states): 1.7 min on 16 vCPUs (AMD EPYC)."]}}